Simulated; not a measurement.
{"formula": "NiTiO3", "space_group": "R-3", "property": "relaxed structure and ground state", "method": {"name": "PBE+U (U = 6.2 eV on Ni)", "program": "dft", "in_general": "The crystal is relaxed with density functional theory in a plane-wave PAW code, using PBE+U, with spin. That is PBE, a GGA functional, with Dudarev's U of 2.4 eV on V, 2.8 eV on Cr, 3.9 eV on Mn, 3.5 eV on Fe, 3.32 eV on Co, 6.2 eV on Ni, 4.38 eV on Mo and 6.2 eV on W. DFT starts from a learned potential's guess (PET-MAD or PET-OMat) where that lies near the starting structure, and from the starting structure too where the guess goes far. A few collinear magnetic orders are tried wherever a moment survives, and the relaxation keeps the starting symmetry unless such an order, or an order of the orbitals, lowers it. All this is at 0 K, for perfectly ordered crystals, without zero-point energy, spin–orbit coupling or long-range dispersion forces. Each U acts on the metal's d orbitals, made orthogonal to its neighbours' orbitals. The values are those that Wang et al. use (2021, Sci. Rep. 11, 15496), but we refitted V's, Cr's and Fe's to measured enthalpies, since theirs act on other orbitals and are too strong on these. With a U the d electrons can settle in several states, so the DFT code searches for the lowest within the cell. Where its orbitals have less symmetry than the crystal, the atoms are free to follow.", "caveats": ["The reference energies of O₂, F₂, Cl₂ and each metal with a U, and most values of U, were fitted to measured formation enthalpies, which may have included this crystal's."]}, "values": {"volume_Å3_per_atom": 10.48, "density_g_per_cm3": 4.9, "formation_energy_eV_per_atom": -2.515, "band_gap_eV": 3.13, "least_direct_gap_eV": 3.19, "magnetic_order": "antiferromagnetic", "net_spin_moment_μB_per_formula_unit": 0.0, "largest_atomic_spin_moment_μB": 1.71}, "structure": {"cell": {"a": 5.087, "c": 14.028}, "sites": [["Ni", "6c", 0, 0, 0.1495], ["Ti", "6c", 0, 0, 0.3568], ["O", "18f", 0.0186, 0.702, 0.2539]], "relaxed_in": "PBE+U (U = 6.2 eV on Ni)", "starting_structure": "a measured one from the Crystallography Open Database", "before_relaxation": {"space_group": "R-3", "cell": {"a": 5.032, "c": 13.792}, "sites": [["Ni", "6c", 0, 0, 0.1494], ["Ti", "6c", 0, 0, 0.3555], ["O", "18f", 0.0178, 0.7027, 0.2545]]}}, "measured": ["Measured at an unlisted temperature: a = 5.032 Å and c = 13.792 Å (Liferovich and Mitchell, Physics and Chemistry of Minerals, 2005; COD 9007389). The relaxed volume is 4.0% larger. In the measured cell, the relaxed fractional coordinates put every atom within 0.02 Å of its measured place."], "notes_on_the_results": {"notes": ["Relaxed NiTiO₃: space group R-3, 10 atoms in the primitive cell, 10.48 Å³ per atom, 4.90 g/cm³", "Neighbours: Ni has 6 O (3 at 2.08 and 3 at 2.14 Å) [NiO₆ octahedron, angles 78 to 100°]. Ti has 6 O (3 at 1.87 and 3 at 2.13 Å) [TiO₆ octahedron, uneven bonds, angles 79 to 104°]. O has 2 Ti at 1.87 and 2.13 Å and 2 Ni at 2.08 and 2.14 Å. The shortest Ni–Ti distance is 2.91 Å, Ni–Ni 2.98 Å and Ti–Ti 3.01 Å.", "Formation energy: −2.515 eV per atom, from Ni's fitted energy, hcp Ti (space group P6_3/mmc) and O₂'s fitted energy.", "Magnetism: antiferromagnetic, with no net moment. Spins are opposed in all of the Ni–Ni pairs at 2.98 Å and in all at 4.19 Å. The spins form alternating (012) layers, 1.5 to 2.2 Å apart. The moments within atomic spheres, whose radii are about 0.4 of each atom's shortest bond and so grow with it, are Ni ±1.71 μB.", "This is the lowest state found from nine collinear starts. On the structure relaxed from parallel spins, rougher runs with fewer k-points give the states these energies in meV per Ni, by the share of Ni–Ni pairs that are opposed: this order (all at 2.98 Å and all at 4.19 Å), −2.4; all at 2.98 Å and none at 4.19 Å, −2.1; none at 2.98 Å and all at 4.19 Å, −2.1; 2/3 at 2.98 Å and none at 4.19 Å, −1.9; parallel, 0. With the full k-points, and relaxed only where that promised a gain, this state lies 2.4 meV per Ni below parallel spins. This order promised next to none, so its structure is the one to which the parallel start relaxed. The list leaves out further states, from −1.5 up.", "Occupations of the d shells' natural orbitals, out of 1 for each spin, with U = 6.2 eV on Ni: Ni, majority 1.00 × 3, 0.99 × 2 and minority 1.00 × 3, 0.12 × 2.", "Band gap (PBE+U): 3.13 eV, indirect, from a point near k = (0.12, 0.41, 0.16) to a point near k = (0.47, −0.4, 0.61). The least direct gap is 3.19 eV, at a point near k = (0, 0.43, 0.49). Here k is in the reciprocal axes of the conventional cell."]}, "run_times": {"this_calculation": ["PBE+U single point, 12 runs: from 3 s (10 atoms, 4×4×4 k-mesh, light settings) to 1.7 min (10 atoms, 432 k-points, spin-polarised) on 4 vCPUs (Intel Xeon), summing to 3.5 min.", "PBE+U relaxation (10 atoms, 98 k-points, spin-polarised, 9 steps): 35 s on 4 vCPUs (Intel Xeon).", "PBE+U single point with band energies (10 atoms, 432 k-points, bands at 92 k-points, spin-polarised): 18 s on 16 vCPUs (Intel Xeon).", "PBE+U single point with band energies, 2 runs (10 atoms, 432 k-points, spin-polarised): 39 s (bands at 30 k-points) and 44 s (bands at 39 k-points) on 4 vCPUs (Intel Xeon).", "Together these used 27 vCPU-minutes."]}}